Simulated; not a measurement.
{"formula": "Sc12IrIn3", "space_group": "P4/mmm", "property": "relaxed structure and formation energy", "method": {"name": "r²SCAN", "program": "dft", "known_error": "On alloys and other crystals with few anions or none in our tests, it missed measured formation enthalpies by 0.05 eV per atom and volumes by 1.5% on average. Its competing phases and elements may have used any of our builds. Put on one zero, their energies agreed within 0.13 meV per atom in nine of ten, but about one magnetic run in fifty ended in another state."}, "notes": ["A learned potential took the relaxation's first steps, and DFT finished it. No distortion of lower symmetry was looked for, except any that an order of spins or orbitals brings, so the crystal may be unstable against one.", "The values with spin–orbit coupling rest on a further run, with no atom moved and the spins started along c. All the others leave it out.", "The hull is built from a list of measured and predicted phases of these elements, in the same method. Most of those were relaxed by a learned potential and then loosely by DFT, which in a few left the potential's cell as it was.", "In our tests the cohesive energies of 22 transition metals missed by 0.4 eV per atom on average, and a compound carries its elements' errors in proportion.", "The states at the Fermi level are averaged over about 0.1 eV.", "A label such as Sc1 counts that element's sites, in the structure's order.", "The formation energy is relative to hcp Sc (ferromagnetic in r²SCAN, unlike the real metal; the moments lower that metal by about 40 meV per Sc atom), fcc Ir and tetragonal In.", "Our list of phases has no other structure of this formula, so none was compared.", "r²SCAN can give a metal moments that are too large, or that the real one lacks, and can choose the wrong order."], "caution": "Some of these results are doubtful; see the notes after them.", "structure": {"cell": {"a": 4.533, "c": 17.357}, "sites": [["Sc", "1a", 0, 0, 0], ["Sc", "1b", 0, 0, 0.5], ["Sc", "2g", 0, 0, 0.2401], ["Sc", "4i", 0, 0.5, 0.1056], ["Sc", "4i", 0, 0.5, 0.3695], ["Ir", "1c", 0.5, 0.5, 0], ["In", "1d", 0.5, 0.5, 0.5], ["In", "2h", 0.5, 0.5, 0.2409]], "relaxed_in": "r²SCAN", "before_relaxation": {"source": "a calculated one from the Alexandria database", "space_group": "P4/mmm", "cell": {"a": 4.517, "c": 17.454}, "sites": [["Sc", "1a", 0, 0, 0], ["Sc", "1b", 0, 0, 0.5], ["Sc", "2g", 0, 0, 0.2399], ["Sc", "4i", 0, 0.5, 0.1063], ["Sc", "4i", 0, 0.5, 0.3701], ["Ir", "1c", 0.5, 0.5, 0], ["In", "1d", 0.5, 0.5, 0.5], ["In", "2h", 0.5, 0.5, 0.242]]}}, "values": {"formation_energy_eV_per_atom": -0.384, "energy_above_hull_meV_per_atom": 77, "cohesive_energy_eV_per_atom": 4.3, "band_gap_eV": 0.0, "states_at_fermi_level_per_eV_per_atom": 0.78, "unenhanced_sommerfeld_coefficient_mJ_per_K2_per_mol_of_atoms": 1.84, "density_g_per_cm3": 5.01, "volume_Å3_per_atom": 22.29, "magnetic_order": "ferrimagnetic", "kind_of_order_is_decided_in_this_method": false, "net_moment_μB_per_formula_unit": 3.68, "formation_energy_with_spin_orbit_eV_per_atom": -0.386, "band_gap_with_spin_orbit_eV": 0.0, "states_at_fermi_level_with_spin_orbit_per_eV_per_atom": 0.79, "dimensions_of_bonding": 3, "is_polar": false, "nearest_neighbours_Å": {"Sc–Ir": 2.92, "Sc–Sc": 2.92, "Sc–In": 3.18}, "neighbours": {"Sc1": "8 Sc at 2.92 Å and 4 Ir at 3.21 Å [cuboctahedron]", "Sc2, Sc3 and Sc5": "8 Sc at 3.19 to 3.25 Å and 4 In at 3.18 to 3.21 Å [cuboctahedron]", "Sc4": "9 Sc (8 at 2.92 to 3.25 and 1 at 3.67 Å), 2 Ir at 2.92 Å and 2 In at 3.26 Å", "Ir": "12 Sc (8 at 2.92 and 4 at 3.21 Å) [cuboctahedron]", "In1 and In2": "12 Sc at 3.18 to 3.26 Å [cuboctahedron]"}, "lowest_mixture_of_other_formulas": [{"formula": "Sc3In", "space_group": "P6_3/mmc", "share_of_atoms": 0.75, "formation_energy_eV_per_atom": -0.382, "structure_is_from": "the Materials Project"}, {"formula": "Sc11Ir4", "space_group": "Fm-3m", "share_of_atoms": 0.234, "formation_energy_eV_per_atom": -0.746, "structure_is_from": "the Materials Project"}, {"formula": "Sc", "share_of_atoms": 0.016}], "energy_above_that_mixture_meV_per_atom": 77}, "notes_on_the_results": {"notes": ["The magnetic order is undecided, since the lowest states are too close to rank with confidence."]}, "run_times": {"relaxation_and_ground_state": ["The learned potential PET-MAD, first guess at the structure, which DFT may not use (16 atoms): 9 s on 4 vCPUs (Intel Xeon).", "r²SCAN single point, 24 runs (16 atoms): from 18 s to 7.2 min (both of those: 98 k-points, spin-polarised, light settings) on 4 vCPUs, summing to 29 min.", "r²SCAN single point, 32 runs (spin-polarised): from 12 s (16 atoms, 98 k-points, light settings) to 4.8 min (32 atoms, 64 k-points, light settings) on 16 vCPUs, summing to 29 min.", "r²SCAN relaxation, 4 runs (spin-polarised): from 31 s (16 atoms, 128 k-points, 6 steps) to 6.3 min (32 atoms, 56 k-points, 5 steps) on 16 vCPUs, summing to 8.9 min.", "r²SCAN single point (16 atoms, 98 k-points, spin-polarised, light settings): 80 s on 4 vCPUs (AMD EPYC).", "r²SCAN single point, 6 runs (spin-polarised, light settings): from 7.0 min (16 atoms, 98 k-points) to 15 min (32 atoms, 50 k-points) on 16 vCPUs, summing to 77 min.", "r²SCAN single point, with its SCF unconverged (32 atoms, 50 k-points, spin-polarised, light settings): 30 min on 16 vCPUs (Intel Xeon).", "r²SCAN single point with band energies (16 atoms, 256 k-points, bands at 85 k-points, spin-polarised): 56 s on 16 vCPUs (Intel Xeon).", "r²SCAN single point with density of states (16 atoms, 50 k-points, 400-point k-mesh for the density of states, spin-polarised): 20 s on 16 vCPUs (AMD EPYC).", "r²SCAN+SOC single point with density of states (16 atoms, 50 k-points, 400-point k-mesh for the density of states): 82 s on 16 vCPUs (Intel Xeon).", "Together these used 42 vCPU-hours."]}}